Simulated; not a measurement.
{"formula": "C12H14N4S2", "space_group": "P-1", "property": "lattice thermal conductivity", "of": {"temperature_K": 600}, "method": {"name": "the phonons' Boltzmann equation with three-phonon, four-phonon and isotope scattering, and wave-like tunnelling between branches, on forces from r²SCAN+rVV10", "program": "The DFT code, phono3py 4.13 and FourPhonon 1.3, with our own scripts for the force constants", "known_error": "In our tests near 300 K, some in PBEsol, crystals that were too anharmonic for this method or had imaginary modes came out at 0.3 to 4 times the measured value."}, "notes": ["An element's sites are numbered in the order in which the structure lists them.", "Wavevectors q are in the reciprocal axes of the conventional cell.", "The remaining notes are on the crystal's structure and ground state.", "In a crystal of molecules, the gap in r²SCAN+rVV10 was typically 35 to 45% narrower than by G₀W₀ in our tests."], "caution": "Some of these results are doubtful; see the notes after them.", "structure": {"cell": {"a": 5.301, "b": 7.508, "c": 8.177, "alpha": 85.84, "beta": 85.04, "gamma": 78.4}, "sites": [["C", "2i", 0.011, 0.2853, 0.1635], ["C", "2i", 0.014, 0.7763, 0.1501], ["C", "2i", 0.202, 0.1499, 0.934], ["C", "2i", 0.2191, 0.6705, 0.062], ["C", "2i", 0.3299, 0.2396, 0.4231], ["C", "2i", 0.3662, 0.0371, 0.4703], ["H", "2i", 0.0248, 0.7991, 0.2781], ["H", "2i", 0.2189, 0.0103, 0.566], ["H", "2i", 0.3692, 0.0618, 0.8759], ["H", "2i", 0.3377, 0.965, 0.3638], ["H", "2i", 0.3586, 0.3159, 0.5267], ["H", "2i", 0.3964, 0.607, 0.1181], ["H", "2i", 0.4647, 0.2682, 0.3204], ["N", "2i", 0.2092, 0.639, 0.9049], ["N", "2i", 0.2174, 0.18, 0.0919], ["S", "2i", 0.0077, 0.3423, 0.368]], "relaxed_in": "r²SCAN+rVV10", "starting_structure": "a measured one from the Crystallography Open Database"}, "values": {"conductivity_W_per_m_K": null}, "ground_state": {"method": "r²SCAN+rVV10", "program": "dft", "energy_above_hull_meV_per_atom": 216, "magnetic_order": "none"}, "notes_on_the_results": {"notes": ["The conductivity isn't settled, since the calculation gives its phonons a mean width of 23.6% of their frequencies, counting none as over 100%, which is too wide for the method, whose limit is 8%. That width may be the method's error, since the crystal has stiff bonds, with phonons up to 3200 cm⁻¹, and where such bonds swing, as in a molecular ion, this method can overstate four-phonon scattering. Without four-phonon scattering, whose calculated rates are unsure once they are so high, the mean width would be 3.3%. The fitted force constants give no imaginary phonon.", "Much of the heat would pass by tunnelling between modes, which this method overestimates in a crystal of weakly bound layers, chains or molecules. The solution itself came to 2.55 W/(m K), as a mean over directions. That and the figures below may be far off, and count as no values. In our tests, crystals that were too anharmonic mostly came out at 0.4 to 0.9 times their measured conductivities, but CuI at 4 times. The force constants were fitted to the forces in 142 randomly displaced supercells, with Born charges found by perturbation theory with r²SCAN.", "By direction, the solution came to 2.38 W/(m K) along a, 1.33 along b and 3.79 along c, and its principal values are 1.02, 2.75 and 3.89. The lowest lies 22° from b. The lowest isn't settled, since much of it is tunnelling between modes, which this method overestimates across weakly bound layers or chains. The middle principal value, 2.75, may be too high, since 92% of it is tunnelling between modes, which this method overestimates across weakly bound chains or molecules.", "The heat capacity is 2.54 MJ/(m³ K). In displacements as large as classical thermal motion's, the cubic forces are 17% of the harmonic ones. The strongest bonds set that figure, which says little of a loosely held atom. Over all the modes, most of which carry little heat, the phonons' widths are on average 23.6% of their frequencies, and would be 3.3% without four-phonon scattering. Four-phonon collisions make 34% of the scattering of those that carry the heat.", "Half of the heat is carried by phonons below 38 cm⁻¹, and nine tenths below 81, in a spectrum that reaches 3200 and whose widest gap runs from 1594 to 3011. Half is carried by free paths of over 2.5 nm, in modes that hold 0.55% of the heat capacity. Half is carried by phonons that are faster than 2.2 km/s, and half by those that live longer than 1.1 ps. These medians follow whichever modes still carry the heat, so more scattering can raise them.", "By frequency, in steps of 20 cm⁻¹ from zero, the shares of the heat are 13, 39, 28, 10, 4, 1 and 0%, with 5% above 140. By branch, counted from the lowest at each wavevector, the first 6 carry 28, 21, 31, 4, 4 and 3%, and the other 90 together 10%.", "These are the 8 modes with the largest shares of the heat on this mesh of 175 wavevectors, each with its number of equivalent wavevectors, its frequency, speed and lifetime, and their joint share: branch 3 at q = (0, 0, 1/5), ×2, 30 cm⁻¹, 3.5 km/s, 2.7 ps, 4.8%; branch 3 at q = (1/7, 0, 0), ×2, 40 cm⁻¹, 4.6 km/s, 1.4 ps, 4.6%; branch 1 at q = (1/7, 0, 0), ×2, 17 cm⁻¹, 2.3 km/s, 4.6 ps, 4.1%; branch 3 at q = (0, 1/5, 0), ×2, 34 cm⁻¹, 4.3 km/s, 1.2 ps, 3.5%; branch 2 at q = (1/7, 0, 0), ×2, 20 cm⁻¹, 2.6 km/s, 2.7 ps, 3.0%; branch 3 at q = (1/7, 0, 1/5), ×2, 48 cm⁻¹, 3.5 km/s, 1.7 ps, 3.0%; branch 3 at q = (1/7, 0, −1/5), ×2, 46 cm⁻¹, 3.5 km/s, 1.7 ps, 2.7%; branch 1 at q = (1/7, 1/5, 0), ×2, 13 cm⁻¹, 1.6 km/s, 5.3 ps, 2.2%. The modes nearest Γ also stand for the longer waves that the mesh misses, so their shares, and those of the lowest frequencies, depend on the mesh. The four-phonon rates are sampled at random, so the lifetime and share of a mode that is scattered mostly that way can be far off.", "It would be 8% higher without four-phonon scattering, the same with one isotope of each element, and the same by relaxation times. Tunnelling between modes gives 93% of it, or 2.4 W/(m K), which is left out of the shares of the heat above. In grains of 100 nm, whose walls scatter every phonon, it is 2.54 W/(m K), or 100% as much. That includes 2.4 W/(m K) of tunnelling, which was calculated again with the walls' scattering added to the modes' widths. Of the heat in those grains, tunnelling aside, half is carried below 39 cm⁻¹ and nine tenths below 83, and the lowest three branches carry 79%. Tunnelling isn't calculated again for the mean values without four-phonon scattering and with one isotope of each element, but is held at 2.4 W/(m K).", "By the fitted force constants, the lowest optical mode at Γ is 69 cm⁻¹, moving the atoms mostly along c, with 47% of its kinetic energy on C, 26% on S and 22% on N (11% on N2 and 11% on N1); and the lowest mode of the waves that double the cell, at q = (1/2, 1/2, 0), is 30 cm⁻¹, moving the atoms mostly along c, with 52% of its kinetic energy on C, 23% on S and 20% on N (11% on N2). Under 40 cm⁻¹ the fit can be off by tens of cm⁻¹, and can hide a weak instability. A mode can be low because its atoms are heavy, so these shares needn't show which atom is held most loosely.", "At 600 K its phonons are strongly damped. Heat then also shifts their frequencies, which is left out, and can change the value by a third or more. The widths and the four-phonon share may be too high, and the conductivity too low, since the crystal has stiff bonds, with phonons up to 3200 cm⁻¹, and where such bonds swing, as in a molecular ion, this method can overstate four-phonon scattering. Hydrogen's zero-point motion is large, and its effect on the force constants is left out. In our test, r²SCAN gave LiH 1.5 times its measured conductivity, and NaH 3 times a pressed pellet's.", "In its harmonic spectrum, by frozen waves, a mode at Γ or on the zone's boundary is too soft, beside the calculation's noise, to be sure of its frequency or that it's real.", "The remaining notes are on the crystal's structure and ground state.", "Its volume ends 7% smaller than in the measured structure from which it began. The calculation leaves out thermal and zero-point expansion."]}, "run_times": {"this_property": ["Drawing of randomly displaced supercells: 8 s on 4 vCPUs (Intel Xeon).", "r²SCAN+rVV10 single point, 146 runs: from 3 s (96 atoms, 4 k-points) to 23 s (160 atoms, 4 k-points) on 16 vCPUs, summing to 20 min.", "r²SCAN DFPT permittivity and Born charges with their ground state (32 atoms, 36 k-points, further k-points of its own for the field's response): 9 s on 16 vCPUs (AMD EPYC).", "phono3py and FourPhonon, phonon Boltzmann transport with three-phonon scattering and randomly sampled four-phonon processes, after a fit of force constants to given forces (32 atoms, 175 three-phonon q-points): 28 min on 32 vCPUs (AMD EPYC).", "Together these used 20 vCPU-hours."]}}